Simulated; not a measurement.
{"material": "Tl(0001) on ZrO₂(001) (baddeleyite structure)", "family": "metal films on oxides and halides", "design": {"metal": "Tl(0001)", "substrate": "ZrO2(001)"}, "interface": "Tl(0001) on ZrO₂(001) (baddeleyite structure)", "metal_structure": "hcp", "model": "A clean film on a clean face, at 0 K. It is strained to a common cell with at least six of its atoms to a layer, and never to a smaller one or a multiple of that, even where the two lattices match, so it usually meets the face at many different sites. The work of adhesion is the work to part them, or twice the metal's surface energy if that is less. The contact angle follows from it by the Young–Dupré equation.", "method": "r²SCAN+rVV10 with PAW at 450 eV, in the DFT code. The learned potential PET-MAD searched for the face's reconstruction and the film's placing, and DFT relaxed the lowest that it found, with the ceramic's lower half held and the film's outer layers rigid. There is no dipole correction. Each material's crystal and surface energy, and an insulator's band edges, were calculated once beforehand, and aren't among this design's timed runs.", "check_against_measurements": {"summary": "The work of adhesion was compared with published wetting, mostly read at second hand (Harding 1970, Ogino 1973, Li 1992, Gladkikh 2015, and others). Nearly all is of liquid drops, whose works were divided by 0.78, the median ratio of the liquids' measured tensions to the calculated surface energies. On 46 pairs, changes were 0.73 J/m² off, against 0.84 for predicting none, but changes of substrate alone were no better than predicting none, and Fe, Co and Ni on silica came out about 1 J/m² too low. So the least change is supported only for a change of metal. A single contact angle, fitted to all pairs, does better, at 0.60. Pairs that reacted in the laboratory were left out, though some are allowed here, such as Ti on MgO. The angle was not scored, and the height and the barrier are unchecked. Three pairs that were found later, on Y₂O₃ and BaTiO₃, were missed by 0.4 to 0.6 J/m², and leave those figures nearly as they are. Only 16 of the listed crystals were compared, so the rest are unchecked, as are films of Sb, Bi and compounds.", "properties": {"work of adhesion": {"bar": "missed, with an error in a change of 0.73 J/m² where at most 0.45 was allowed, and 73% of signs right where 80% were needed", "least_change_taken_as_resolved": "0.8 J/m²"}}, "failed": {"a work of adhesion's change between two substrates": "an error in a change of 0.68 J/m², against a bar of 0.45 and 0.60 for predicting no change"}}, "known_limit": "The work to part is the strained film's, while the metal's surface energy is the unstrained one. The contact angle, the cap on the work of adhesion and any interface energy therefore mix the two, and may be biased where the strain changes the film's area by over 5%, as it does in this cell. The size of that bias wasn't calculated.", "warnings": ["A barrier below about 1 eV may be no barrier at all, since r²SCAN's Fermi level stops near its own conduction edge, which lies up to 0.8 eV below HSE06's."], "work_of_adhesion_J_per_m2": 0.49, "work_to_part_J_per_m2": 0.49, "work_to_part_before_sides_relax_J_per_m2": 0.53, "work_to_part_by_PET_MAD_J_per_m2": 0.35, "given_back_as_sides_relax_J_per_m2": {"film": 0.02, "ceramic": 0.02}, "contact_angle_degrees": 88, "metal_surface_energy_J_per_m2": 0.47, "ceramic_surface_energy_mean_of_both_faces_J_per_m2": 1.85, "first_layer_above_highest_ceramic_atom_angstrom": 2.29, "first_layer_to_nearest_ceramic_atom": {"Tl–O": {"least_angstrom": 2.54, "mean_angstrom": 2.95, "film_atoms": 12, "film_atoms_near_the_least": 6, "near_means_within_angstrom": 0.35}, "Tl–Zr": {"least_angstrom": 3.31, "mean_angstrom": 3.67, "film_atoms": 12, "film_atoms_near_the_least": 6, "near_means_within_angstrom": 0.35}}, "in_the_top_angstrom_of_a_cell_of_the_bare_face": "2 O and 1 Zr", "area_angstrom2": 134.2, "film_principal_strains": [0.0526, 0.008], "angle_as_laid_between_film_shortest_in_plane_bond_and_face_shortest_repeat_degrees": 14.3, "k_mesh": [4, 2, 1], "electron_barrier_with_HSE06_edges_eV": 0.97, "ceramic_HSE06_gap_on_its_mesh_eV": 5.23, "barrier_range_over_the_middle_atoms_eV": 0.51, "barrier_definition": "The bulk's HSE06 conduction edge, lined up on the electrostatic potential at the slab's middle atoms, less the slab's r²SCAN+rVV10 Fermi level. The range is the span of those atoms' line-ups. That span is between single sites of a thin, relaxed slab, and isn't the mean's error. In 173 test designs the innermost atoms alone moved the mean by at most about 0.25 eV.", "bulk_HSE06_and_r2SCAN_edges_seconds_on_16_CPUs": 103, "crystals": ["ZrO₂ is indexed in P21/c, with a = 5.131 Å, b = 5.232 Å, c = 5.290 Å, β = 99.2°, as DFT relaxed it."], "structure_relaxed_by_PET_MAD": {"cell_angstrom": [[5.131, 5.232, 0.0], [-15.392, 10.465, 0.0], [0.0, 0.0, 31.898]], "elements": ["O", "O", "O", "O", "O", "O", "O", "O", "O", "O", "Zr", "Zr", "Zr", "Zr", "Zr", "Zr", "Zr", "Zr", "Zr", "Zr", "O", "O", "O", "O", "O", "O", "O", "O", "O", "O", "O", "O", "O", "O", "O", "O", "O", "O", "O", "O", "Zr", "Zr", "Zr", "Zr", "Zr", "Zr", "Zr", "Zr", "Zr", "Zr", "O", "O", "O", "O", "O", "O", "O", "O", "O", "O", "O", "O", "O", "O", "O", "O", "O", "O", "O", "O", "Zr", "Zr", "Zr", "Zr", "Zr", "Zr", "Zr", "Zr", "Zr", "Zr", "O", "O", "O", "O", "O", "O", "O", "O", "O", "O", "O", "O", "O", "O", "O", "O", "O", "O", "O", "O", "Zr", "Zr", "Zr", "Zr", "Zr", "Zr", "Zr", "Zr", "Zr", "Zr", "O", "O", "O", "O", "O", "O", "O", "O", "O", "O", "Tl", "Tl", "Tl", "Tl", "Tl", "Tl", "Tl", "Tl", "Tl", "Tl", "Tl", "Tl", "Tl", "Tl", "Tl", "Tl", "Tl", "Tl", "Tl", "Tl", "Tl", "Tl", "Tl", "Tl", "Tl", "Tl", "Tl", "Tl", "Tl", "Tl", "Tl", "Tl", "Tl", "Tl", "Tl", "Tl", "Tl", "Tl", "Tl", "Tl", "Tl", "Tl", "Tl", "Tl", "Tl", "Tl", "Tl", "Tl"], "positions_angstrom": [[-8.759, 11.987, 5.5], [-3.629, 6.755, 5.5], [-8.759, 6.755, 5.5], [-13.89, 11.987, 5.5], [1.502, 6.755, 5.5], [-11.561, 9.428, 5.853], [-1.3, 9.428, 5.853], [-6.431, 9.428, 5.853], [3.831, 4.196, 5.853], [-1.3, 4.196, 5.853], [-9.981, 10.706, 6.418], [-4.851, 5.473, 6.418], [-4.851, 10.706, 6.418], [-15.112, 10.706, 6.418], [0.28, 5.473, 6.418], [-7.605, 13.25, 6.655], [-2.474, 8.018, 6.655], [-7.605, 8.018, 6.655], [2.656, 2.786, 6.655], [-2.474, 2.786, 6.655], [-6.096, 12.016, 7.164], [-0.965, 6.784, 7.164], [-6.096, 6.784, 7.164], [-11.226, 12.016, 7.164], [-0.965, 1.551, 7.164], [-9.188, 14.378, 7.59], [-4.058, 9.145, 7.59], [-9.188, 9.145, 7.59], [1.073, 3.913, 7.59], [-4.058, 3.913, 7.59], [-8.831, 11.688, 8.071], [-3.7, 6.456, 8.071], [-8.831, 6.456, 8.071], [-13.962, 11.688, 8.071], [1.43, 6.456, 8.071], [-11.979, 8.782, 8.598], [-1.718, 8.782, 8.598], [-6.849, 8.782, 8.598], [3.413, 3.55, 8.598], [-1.718, 3.55, 8.598], [-10.307, 7.626, 9.004], [-0.045, 7.626, 9.004], [-5.176, 7.626, 9.004], [-10.307, 12.858, 9.004], [-0.045, 2.394, 9.004], [-13.178, 10.229, 9.369], [-2.917, 10.229, 9.369], [-8.047, 10.229, 9.369], [2.214, 4.996, 9.369], [-2.917, 4.996, 9.369], [-6.39, 11.41, 9.763], [-1.259, 6.177, 9.763], [-6.39, 6.177, 9.763], [-11.52, 11.41, 9.763], [-1.259, 0.945, 9.763], [-9.638, 14.346, 10.402], [-4.507, 9.114, 10.402], [-9.638, 9.114, 10.402], [0.624, 3.881, 10.402], [-4.507, 3.881, 10.402], [-9.178, 11.793, 10.759], [-4.047, 6.559, 10.759], [-9.178, 6.561, 10.757], [1.082, 1.329, 10.759], [1.084, 6.56, 10.758], [-12.391, 9.503, 11.26], [-2.129, 9.501, 11.262], [-7.258, 9.5, 11.261], [3.001, 4.269, 11.263], [-2.128, 4.268, 11.261], [-5.625, 10.692, 11.659], [-0.493, 5.456, 11.662], [-5.622, 5.454, 11.662], [-10.754, 10.689, 11.662], [4.636, 5.458, 11.662], [-8.486, 13.317, 12.025], [-3.352, 8.079, 12.023], [-8.488, 8.084, 12.024], [1.773, 2.852, 12.026], [-3.357, 2.852, 12.027], [-6.82, 12.135, 12.482], [-1.689, 6.897, 12.485], [-6.82, 6.895, 12.492], [-11.952, 12.131, 12.49], [-1.687, 1.667, 12.491], [-9.966, 14.464, 12.99], [-4.83, 9.228, 12.986], [-9.957, 9.232, 12.984], [0.301, 3.995, 12.989], [-4.829, 4.0, 12.988], [-9.609, 11.781, 13.538], [-4.476, 6.548, 13.543], [-9.608, 6.551, 13.527], [0.656, 1.32, 13.538], [0.656, 6.548, 13.529], [-12.687, 8.947, 13.884], [-2.423, 8.937, 13.888], [-7.553, 8.938, 13.893], [2.704, 3.707, 13.895], [-2.425, 3.707, 13.892], [-11.194, 7.68, 14.375], [-0.931, 7.667, 14.38], [-6.061, 7.672, 14.369], [-11.192, 12.906, 14.371], [-0.93, 2.448, 14.376], [-13.935, 10.24, 14.644], [-3.667, 10.243, 14.628], [-8.799, 10.239, 14.653], [1.468, 5.018, 14.647], [-3.675, 5.0, 14.659], [-7.232, 11.532, 15.256], [-2.086, 6.273, 15.264], [-7.237, 6.292, 15.26], [-12.354, 11.515, 15.264], [3.024, 6.305, 15.261], [-10.063, 8.959, 15.572], [-4.917, 3.697, 15.577], [-4.924, 8.971, 15.575], [-10.044, 14.174, 15.58], [0.184, 3.76, 15.587], [-5.973, 12.505, 18.207], [-15.385, 24.757, 18.181], [-9.39, 13.392, 18.101], [-3.435, 15.141, 18.286], [-17.963, 22.182, 18.123], [-13.595, 17.682, 18.069], [-7.701, 19.492, 18.307], [-6.83, 16.083, 18.024], [-17.09, 18.699, 18.269], [-11.164, 20.429, 17.903], [-10.216, 16.855, 18.255], [-14.607, 21.272, 18.26], [-5.25, 14.326, 20.961], [-19.757, 21.292, 20.993], [-8.64, 15.189, 20.948], [-7.787, 11.702, 21.002], [-17.212, 23.906, 20.98], [-12.946, 19.534, 20.895], [-12.052, 16.082, 20.981], [-6.093, 17.804, 20.956], [-16.363, 20.463, 20.989], [-15.477, 16.921, 20.912], [-9.554, 18.709, 20.947], [-13.766, 23.017, 20.988], [-5.885, 12.431, 23.64], [-15.291, 24.64, 23.64], [-9.305, 13.303, 23.64], [-3.319, 15.047, 23.64], [-17.856, 22.024, 23.64], [-13.581, 17.664, 23.64], [-7.595, 19.408, 23.64], [-6.74, 15.919, 23.64], [-17.001, 18.536, 23.64], [-11.015, 20.28, 23.64], [-10.16, 16.791, 23.64], [-14.436, 21.152, 23.64], [-5.315, 14.466, 26.398], [-19.852, 21.442, 26.398], [-8.735, 15.338, 26.398], [-7.88, 11.85, 26.398], [-17.286, 24.059, 26.398], [-13.011, 19.698, 26.398], [-12.156, 16.21, 26.398], [-6.17, 17.954, 26.398], [-16.431, 20.57, 26.398], [-15.576, 17.082, 26.398], [-9.59, 18.826, 26.398], [-13.866, 23.186, 26.398]]}, "structure_relaxed_by_DFT": {"cell_angstrom": [[5.131, 5.232, 0.0], [-15.392, 10.465, 0.0], [0.0, 0.0, 31.898]], "elements": ["O", "O", "O", "O", "O", "O", "O", "O", "O", "O", "Zr", "Zr", "Zr", "Zr", "Zr", "Zr", "Zr", "Zr", "Zr", "Zr", "O", "O", "O", "O", "O", "O", "O", "O", "O", "O", "O", "O", "O", "O", "O", "O", "O", "O", "O", "O", "Zr", "Zr", "Zr", "Zr", "Zr", "Zr", "Zr", "Zr", "Zr", "Zr", "O", "O", "O", "O", "O", "O", "O", "O", "O", "O", "O", "O", "O", "O", "O", "O", "O", "O", "O", "O", "Zr", "Zr", "Zr", "Zr", "Zr", "Zr", "Zr", "Zr", "Zr", "Zr", "O", "O", "O", "O", "O", "O", "O", "O", "O", "O", "O", "O", "O", "O", "O", "O", "O", "O", "O", "O", "Zr", "Zr", "Zr", "Zr", "Zr", "Zr", "Zr", "Zr", "Zr", "Zr", "O", "O", "O", "O", "O", "O", "O", "O", "O", "O", "Tl", "Tl", "Tl", "Tl", "Tl", "Tl", "Tl", "Tl", "Tl", "Tl", "Tl", "Tl", "Tl", "Tl", "Tl", "Tl", "Tl", "Tl", "Tl", "Tl", "Tl", "Tl", "Tl", "Tl", "Tl", "Tl", "Tl", "Tl", "Tl", "Tl", "Tl", "Tl", "Tl", "Tl", "Tl", "Tl", "Tl", "Tl", "Tl", "Tl", "Tl", "Tl", "Tl", "Tl", "Tl", "Tl", "Tl", "Tl"], "positions_angstrom": [[-8.759, 11.987, 5.5], [-3.629, 6.755, 5.5], [-8.759, 6.755, 5.5], [-13.89, 11.987, 5.5], [1.502, 6.755, 5.5], [-11.561, 9.428, 5.853], [-1.3, 9.428, 5.853], [-6.431, 9.428, 5.853], [3.831, 4.196, 5.853], [-1.3, 4.196, 5.853], [-9.981, 10.706, 6.418], [-4.851, 5.473, 6.418], [-4.851, 10.706, 6.418], [-15.112, 10.706, 6.418], [0.28, 5.473, 6.418], [-7.605, 13.25, 6.655], [-2.474, 8.018, 6.655], [-7.605, 8.018, 6.655], [2.656, 2.786, 6.655], [-2.474, 2.786, 6.655], [-6.096, 12.016, 7.164], [-0.965, 6.784, 7.164], [-6.096, 6.784, 7.164], [-11.226, 12.016, 7.164], [-0.965, 1.551, 7.164], [-9.188, 14.378, 7.59], [-4.058, 9.145, 7.59], [-9.188, 9.145, 7.59], [1.073, 3.913, 7.59], [-4.058, 3.913, 7.59], [-8.831, 11.688, 8.071], [-3.7, 6.456, 8.071], [-8.831, 6.456, 8.071], [-13.962, 11.688, 8.071], [1.43, 6.456, 8.071], [-11.979, 8.782, 8.598], [-1.718, 8.782, 8.598], [-6.849, 8.782, 8.598], [3.413, 3.55, 8.598], [-1.718, 3.55, 8.598], [-10.307, 7.626, 9.004], [-0.045, 7.626, 9.004], [-5.176, 7.626, 9.004], [-10.307, 12.858, 9.004], [-0.045, 2.394, 9.004], [-13.178, 10.229, 9.369], [-2.917, 10.229, 9.369], [-8.047, 10.229, 9.369], [2.214, 4.996, 9.369], [-2.917, 4.996, 9.369], [-6.39, 11.41, 9.763], [-1.259, 6.177, 9.763], [-6.39, 6.177, 9.763], [-11.52, 11.41, 9.763], [-1.259, 0.945, 9.763], [-9.638, 14.346, 10.402], [-4.507, 9.114, 10.402], [-9.638, 9.114, 10.402], [0.624, 3.881, 10.402], [-4.507, 3.881, 10.402], [-9.183, 11.8, 10.717], [-4.051, 6.566, 10.716], [-9.181, 6.569, 10.716], [1.078, 1.335, 10.713], [1.081, 6.568, 10.713], [-12.402, 9.518, 11.247], [-2.139, 9.52, 11.251], [-7.268, 9.519, 11.249], [2.992, 4.283, 11.244], [-2.139, 4.283, 11.248], [-5.621, 10.703, 11.671], [-0.485, 5.463, 11.673], [-5.615, 5.462, 11.675], [-10.75, 10.698, 11.674], [4.638, 5.467, 11.671], [-8.496, 13.322, 12.039], [-3.354, 8.08, 12.035], [-8.491, 8.088, 12.038], [1.768, 2.853, 12.033], [-3.361, 2.854, 12.043], [-6.816, 12.16, 12.418], [-1.682, 6.92, 12.419], [-6.805, 6.926, 12.426], [-11.947, 12.154, 12.425], [-1.686, 1.683, 12.428], [-9.992, 14.472, 12.97], [-4.845, 9.238, 12.963], [-9.977, 9.239, 12.96], [0.277, 3.996, 12.965], [-4.853, 4.007, 12.972], [-9.603, 11.784, 13.47], [-4.459, 6.549, 13.476], [-9.6, 6.554, 13.461], [0.66, 1.317, 13.459], [0.661, 6.537, 13.451], [-12.731, 8.931, 13.876], [-2.456, 8.904, 13.884], [-7.589, 8.915, 13.887], [2.67, 3.687, 13.872], [-2.457, 3.676, 13.882], [-11.198, 7.695, 14.347], [-0.924, 7.655, 14.356], [-6.045, 7.683, 14.344], [-11.194, 12.914, 14.347], [-0.928, 2.442, 14.359], [-13.964, 10.258, 14.655], [-3.676, 10.249, 14.629], [-8.81, 10.25, 14.663], [1.441, 5.008, 14.652], [-3.685, 5.003, 14.675], [-7.217, 11.51, 15.167], [-2.037, 6.204, 15.168], [-7.198, 6.252, 15.149], [-12.342, 11.486, 15.164], [3.027, 6.265, 15.173], [-10.111, 8.953, 15.526], [-4.886, 3.598, 15.537], [-4.945, 8.956, 15.519], [-10.075, 14.149, 15.534], [0.175, 3.698, 15.536], [-5.925, 12.386, 17.878], [-15.381, 24.704, 18.051], [-9.286, 13.231, 17.86], [-3.333, 15.022, 17.956], [-17.967, 22.097, 17.826], [-13.62, 17.729, 17.549], [-7.651, 19.433, 17.875], [-6.695, 15.89, 17.723], [-17.139, 18.727, 17.887], [-11.21, 20.502, 17.743], [-10.161, 16.815, 17.758], [-14.662, 21.407, 17.832], [-5.292, 14.384, 20.511], [-19.787, 21.372, 20.595], [-8.719, 15.288, 20.474], [-7.82, 11.74, 20.563], [-17.303, 23.955, 20.58], [-13.034, 19.62, 20.414], [-12.104, 16.18, 20.431], [-6.173, 17.888, 20.495], [-16.37, 20.522, 20.508], [-15.486, 17.032, 20.463], [-9.608, 18.764, 20.44], [-13.768, 23.027, 20.546], [-5.891, 12.437, 23.076], [-15.298, 24.646, 23.076], [-9.312, 13.309, 23.076], [-3.326, 15.053, 23.076], [-17.863, 22.03, 23.076], [-13.587, 17.669, 23.076], [-7.602, 19.413, 23.076], [-6.746, 15.925, 23.076], [-17.008, 18.541, 23.076], [-11.022, 20.285, 23.076], [-10.167, 16.797, 23.076], [-14.442, 21.157, 23.076], [-5.321, 14.472, 25.834], [-19.858, 21.448, 25.834], [-8.742, 15.344, 25.834], [-7.887, 11.855, 25.834], [-17.293, 24.064, 25.834], [-13.017, 19.704, 25.834], [-12.162, 16.216, 25.834], [-6.176, 17.96, 25.834], [-16.438, 20.576, 25.834], [-15.583, 17.088, 25.834], [-9.597, 18.832, 25.834], [-13.872, 23.192, 25.834]]}, "run_times": ["search of a film's placings with PET-MAD (168 atoms): 105 s on 16 vCPUs (AMD EPYC).", "r²SCAN+rVV10 relaxation of a slab, 5 runs (48 to 168 atoms): 76 to 1,170 s each on 16 vCPUs (AMD EPYC, Intel Xeon).", "r²SCAN+rVV10 levels of a slab (168 atoms): 154 s on 16 vCPUs (AMD EPYC)."]}